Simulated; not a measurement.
{"formula": "La5IrAu2N", "space_group": "Cmc2_1", "property": "Mössbauer parameters", "of": {"nucleus": "193Ir"}, "method": {"name": "r²SCAN", "program": "dft", "known_error": "These runs use's own PAW data, which differ from the ground state's."}, "notes": ["Spin–orbit coupling is left out, which can move the gradients at and beside Ir and Au. In our tests it moved some heavy elements' by next to nothing, and Bi's in Bi₂Se₃ by over half."], "structure": {"cell": {"a": 4.177, "b": 18.097, "c": 13.352}, "sites": [["La", "4a", 0, 0.0032, 0], ["La", "4a", 0, 0.1435, 0.2283], ["La", "4a", 0, 0.1827, 0.6113], ["La", "4a", 0, 0.219, 0.9026], ["La", "4a", 0, 0.4586, 0.2375], ["Ir", "4a", 0, 0.2953, 0.257], ["Au", "4a", 0, 0.3679, 0.5477], ["Au", "4a", 0, 0.3932, 0.9054], ["N", "4a", 0, 0.0482, 0.6533]], "relaxed_in": "r²SCAN", "starting_structure": "a calculated one from the Alexandria database"}, "values": {"sites": {"Ir": {"isomer_shift_mm_per_s": 3.82, "quadrupole_splitting_mm_per_s": -1.08, "Vzz_1e21_V_per_m2": -6.92, "asymmetry": 0.26, "Vzz_axis": "at 65° to its shortest bond (to La)"}}}, "ground_state": {"method": "r²SCAN", "program": "dft", "energy_above_hull_meV_per_atom": 21, "magnetic_order": "none"}, "notes_on_the_results": {"notes": ["The parameters are for atoms at rest. Velocities are for the γ ray of 73 keV. The splitting has the sign of eQVzz, for the ground level's tabulated quadrupole moment Q of +751 mb (Stone, IAEA, INDC(NDS)-0833, 2021).", "By Löwdin's projections in the DFT code, Ir's d orbitals hold 8.11 electrons, and dxy + dx²−y² − (dxz + dyz)/2 − dz² is −0.02, with z along the axis of Vzz. These counts move charge from anions to cations, so they compare only between sites with like neighbours, and to about 0.03 electron. A positive imbalance makes Vzz more positive, but uneven p orbitals, which aren't counted, often outweigh it.", "The isomer shift is against Ir metal, from the density at the nucleus by a straight line that is fitted to the measured shifts of 7 sites. So few sites make the known error itself unsure, and five of them are complex ions, which we calculated in salts of our own choice."]}, "run_times": {"this_property": ["r²SCAN single point with electric field gradients (18 atoms, 432 k-points): 3.6 min on 16 vCPUs (Intel Xeon).", "r²SCAN single point with electric field gradients on a coarser k-mesh as a check (18 atoms, 180 k-points): 2.9 min on 4 vCPUs (Intel Xeon).", "r²SCAN single point (18 atoms, 180 k-points): 55 s on 16 vCPUs (AMD EPYC).", "Together these used 83 vCPU-minutes."]}}